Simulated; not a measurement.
{"title": "Si₂H₆(g) → SiH₃* + SiH₃*, at whichever two nearby dimer atoms give the lowest path (bare Ge and bare Ge) on Ge(001)-2×1, strained by −1.5% in its plane", "sort": "dissociative adsorption", "process": "epitaxy on Ge from the vapour, or its doping, pretreatment or contamination", "equation": "Si₂H₆(g) → SiH₃* + SiH₃*", "surface": "Ge(001)-2×1, strained by −1.5% in its plane: rows of dimers, eight to a cell. It is clean. The site is whichever two nearby dimer atoms give the lowest path (Ge and Ge), which are bare. In the equation, * marks a group on the surface.", "molecules": ["disilane"], "series": [{"series": "dissociative adsorption, as the strain changes (reaction: Si₂H₆(g) → SiH₃* + SiH₃*; crystal: Ge; face: (001)-2×1; cover of the other sites: none; at whichever two nearby dimer atoms give the lowest path (bare Ge and bare Ge))", "what_changes": "the strain", "here": "strained by −1.5% in its plane"}, {"series": "dissociative adsorption, as the crystal changes (reaction: Si₂H₆(g) → SiH₃* + SiH₃*; face: (001)-2×1; cover of the other sites: none; site: whichever two nearby dimer atoms give the lowest path; strain: strained by −1.5% in its plane)", "what_changes": "the crystal", "here": "Ge, at whichever two nearby dimer atoms give the lowest path (bare Ge and bare Ge)"}, {"series": "dissociative adsorption, as the reaction changes (crystal: Ge; face: (001)-2×1; cover of the other sites: none; strain: strained by −1.5% in its plane; at whichever two nearby dimer atoms give the lowest path (bare Ge and bare Ge))", "what_changes": "the reaction", "here": "Si₂H₆(g) → SiH₃* + SiH₃*"}], "method": {"slab": "The slab has 7 atomic layers, and was built, before its strain, at the bulk's r²SCAN+rVV10 lattice constants. Its lowest two layers are held, as is the underside's ending of H. The top's reconstruction and cover were chosen, and weren't tested against others. For this record DFT relaxed all but the 64 held atoms of the slab's 144 (Ge₁₁₂H₃₂), in a periodic cell of 15.76 by 15.76 Å at 90° (2.48 nm²) that is 27.5 Å high.", "dft": "Plane-wave PAW DFT in our DFT code, with a cutoff of 510 eV (around which the plane waves fade out), the single k-point (0.25, 0.25), Gaussian smearing of 0.02 eV and a dipole correction. Each gas is one molecule in a box, at the same cutoff. Structures were converged on r²SCAN+rVV10's own forces, to 0.03 eV/Å unless a doubt says otherwise, by our optimiser, in which a learned potential only chooses the next point. Each energy is then a single point with a search for lower electronic states, magnetic ones included. The values in HSE06-D3(BJ), rev-vdW-DF2 and RPBE are such single points on r²SCAN+rVV10's structures, and not those methods' own minima or saddles. RPBE has no dispersion term, so can put a state that dispersion binds, as it does a large adsorbed molecule, far too high.", "search": "Paths were searched with the potential PET-MAD (PET-MAD-S 1.6, learned from r²SCAN without spin), with D3(BJ) added. From 10 choices of reacting atoms it relaxed 112 poses with the bonds half made, tried to climb from 22 of them to saddles, and drove the bonds from 26 other starts, and found 9 paths, repeats included. The choices were of these sorts: the two halves go to the two atoms of one dimer; the two halves go to neighbouring atoms of two dimers in one row; the two halves go to facing atoms of two dimer rows; the two halves go to opposite ends of two neighbouring dimers. 3 of the lowest paths were then tried in DFT. The record gives one that runs downhill from the gas if there is one, and otherwise the lowest, preferring those without side reactions. Each saddle has a negative curvature in DFT, and was followed down on both sides. A lower path, or another reaction altogether, may exist. Any barrier between the gas and the path's start wasn't searched for in DFT.", "zero_point_terms": "They are harmonic, from the vibrations of 14 atoms at and around the reacting bonds, with all the others held. Each is for r²SCAN+rVV10's own states, and needn't suit a method whose value is between others.", "warnings": "The optimiser's points go through the program's interface for dynamics, which can warn of a trajectory's energy whenever the search jumps to an unrelated structure. A real change of electronic state at a given structure shows against its single point, and is then listed as a doubt."}, "known_errors": ["This sort of step missed our check against measurements. Against 3 measured activation energies of hydrides' and HCl's sticking on Si(001) and Ge(001), with zero-point terms added and the lowest of our mechanisms for each, r²SCAN+rVV10 was off by 0.33 eV on average (98% of their mean size), and too low in each. On the same structures the error was 0.26 eV (77%) in HSE06-D3(BJ), 0.21 eV (62%) in rev-vdW-DF2, 0.19 eV (57%) in RPBE. An apparent activation energy of sticking is only a rough measure of the saddle's energy from the gas.", "In 94 random steps of this kind, a second search with two to four times the tries found a path more than 0.1 eV lower, or one with no barrier, in 6, where barriers averaged 1.0 eV. Six slower ones hadn't ended, and neither search can find a mechanism that wasn't among its routes.", "On our structures, mostly of non-metals, VASP's single points repeated 133 of r²SCAN+rVV10's barriers to 0.008 eV on average (1% of their mean size), and 159 reaction energies to 0.012 eV (1%). A finer k-mesh moved such values by under 0.01 eV on average (under 1%), and by 0.17 eV at most.", "Energies are electronic ones, extrapolated to no smearing, with no zero-point, thermal or entropy terms and no spin–orbit coupling. They hold for this slab and coverage, and the slab's size wasn't varied for this case."], "reacting_bonds": {"site_and_mechanism": "the two halves go to the two atoms of one dimer", "bonds_to_form": ["Si145–Ge11", "Si146–Ge12"], "bonds_to_break": ["Si145–Si146"]}, "outcome": "One saddle was found on the path.", "values": [{"quantity": "barrier", "definition": "The energy of the saddle less that of the adsorbed complex. The path itself starts 0.07 eV above the latter, and no barrier between those two was calculated.", "eV": {"r²SCAN+rVV10": 0.94, "HSE06-D3(BJ)": 1.08, "rev-vdW-DF2": 0.98, "RPBE": 0.74}, "agreement": "The slab's 3 methods with dispersion span 0.14 eV, or 15% of r²SCAN+rVV10's value.", "zero_point_term_to_add_eV": {"r²SCAN+rVV10": -0.07}}, {"quantity": "saddle's energy from the gas", "definition": "The energy of the saddle less that of the reactants apart. It's negative where the saddle lies below the gas's level.", "eV": {"r²SCAN+rVV10": 0.41, "HSE06-D3(BJ)": 0.32, "rev-vdW-DF2": 0.57, "RPBE": 1.17}, "agreement": "The slab's 3 methods with dispersion agree on the sign, and span 0.25 eV, or 61% of r²SCAN+rVV10's value. RPBE, without dispersion, has the same sign as r²SCAN+rVV10.", "zero_point_term_to_add_eV": {"r²SCAN+rVV10": -0.05}}, {"quantity": "reverse barrier", "definition": "The energy of the saddle less that of the path's end.", "eV": {"r²SCAN+rVV10": 2.37, "HSE06-D3(BJ)": 2.44, "rev-vdW-DF2": 2.16, "RPBE": 2.18}, "agreement": "The slab's 3 methods with dispersion span 0.28 eV, or 12% of r²SCAN+rVV10's value.", "zero_point_term_to_add_eV": {"r²SCAN+rVV10": -0.08}}, {"quantity": "largest rise", "definition": "Each method's own largest rise from one state to a later one, between the reactants and the products, among the states that it calculated. In r²SCAN+rVV10 it's from the adsorbed complex to the saddle.", "eV": {"r²SCAN+rVV10": 0.94, "HSE06-D3(BJ)": 1.08, "rev-vdW-DF2": 0.98, "RPBE": 1.17}, "agreement": "The slab's 3 methods with dispersion span 0.14 eV, or 15% of r²SCAN+rVV10's value.", "zero_point_term_to_add_eV": {"r²SCAN+rVV10": -0.07}}, {"quantity": "adsorption energy", "definition": "The energy of the adsorbed complex less that of the reactants apart. It's negative where the gas binds, before it reacts. Only places near the reacting sites were searched.", "eV": {"r²SCAN+rVV10": -0.53, "HSE06-D3(BJ)": -0.76, "rev-vdW-DF2": -0.41, "RPBE": 0.44}, "agreement": "The slab's 3 methods with dispersion agree on the sign, and span 0.35 eV, or 66% of r²SCAN+rVV10's value. RPBE, without dispersion, has the opposite sign to r²SCAN+rVV10.", "zero_point_term_to_add_eV": {"r²SCAN+rVV10": 0.02}}, {"quantity": "reaction energy", "definition": "The energy of the path's end less that of the reactants apart. It's negative where the step releases energy. The product is the minimum in which this path ends, and may not be the lowest.", "eV": {"r²SCAN+rVV10": -1.96, "HSE06-D3(BJ)": -2.12, "rev-vdW-DF2": -1.59, "RPBE": -1.01}, "agreement": "The slab's 3 methods with dispersion agree on the sign, and span 0.53 eV, or 27% of r²SCAN+rVV10's value. RPBE, without dispersion, has the same sign as r²SCAN+rVV10.", "zero_point_term_to_add_eV": {"r²SCAN+rVV10": 0.03}}], "rate_constants": {"about": "log₁₀ of rates in s⁻¹ over one saddle at one site, by harmonic transition-state theory. Each takes its method's energies, and r²SCAN+rVV10's quantum vibrations of the atoms that the zero-point terms cover, with those under 50 cm⁻¹ raised to that. The spread is that of the methods with dispersion. It isn't the whole error, since tunnelling, other paths, anharmonic motion and the other atoms' entropy are left out. None is given where a barrier is too low for the theory, or from a molecule that the method binds by under 3kT. They haven't been checked against measurements, and aren't rates of growth or etching.", "tables": [{"of": "From the gas over the saddle. It's for a free site and an ideal gas at 1 Torr, and holds while adsorbed molecules mostly desorb again. None is given where they would mostly fill the site.", "rates": [{"celsius": 300, "log10_per_second": {"r²SCAN+rVV10": -1.8, "HSE06-D3(BJ)": -1.0, "rev-vdW-DF2": -3.2, "RPBE": -8.5}, "spread_in_decades": 2.2}, {"celsius": 400, "log10_per_second": {"r²SCAN+rVV10": -1.3, "HSE06-D3(BJ)": -0.6, "rev-vdW-DF2": -2.5, "RPBE": -7.0}, "spread_in_decades": 1.9}, {"celsius": 500, "log10_per_second": {"r²SCAN+rVV10": -0.8, "HSE06-D3(BJ)": -0.2, "rev-vdW-DF2": -1.8, "RPBE": -5.8}, "spread_in_decades": 1.6}]}, {"of": "From the adsorbed complex over the saddle. The molecule can desorb instead, so this doesn't rank gases by how readily they react.", "rates": [{"celsius": 300, "log10_per_second": {"r²SCAN+rVV10": 4.8, "HSE06-D3(BJ)": 3.6, "rev-vdW-DF2": 4.5, "RPBE": null}, "spread_in_decades": 1.2}, {"celsius": 400, "log10_per_second": {"r²SCAN+rVV10": 5.9, "HSE06-D3(BJ)": 4.9, "rev-vdW-DF2": 5.7, "RPBE": null}, "spread_in_decades": 1.0}, {"celsius": 500, "log10_per_second": {"r²SCAN+rVV10": 6.8, "HSE06-D3(BJ)": 5.9, "rev-vdW-DF2": 6.6, "RPBE": null}, "spread_in_decades": 0.9}]}, {"of": "Backwards from the path's end over the saddle.", "rates": [{"celsius": 300, "log10_per_second": {"r²SCAN+rVV10": -8.2, "HSE06-D3(BJ)": -8.8, "rev-vdW-DF2": -6.4, "RPBE": -6.5}, "spread_in_decades": 2.4}, {"celsius": 400, "log10_per_second": {"r²SCAN+rVV10": -5.2, "HSE06-D3(BJ)": -5.7, "rev-vdW-DF2": -3.6, "RPBE": -3.8}, "spread_in_decades": 2.1}, {"celsius": 500, "log10_per_second": {"r²SCAN+rVV10": -2.9, "HSE06-D3(BJ)": -3.4, "rev-vdW-DF2": -1.6, "RPBE": -1.7}, "spread_in_decades": 1.8}]}]}, "notes": ["A separate search over sites and conformers found no product of this equation alone that lies more than 0.05 eV below this path's."], "states": {"about": "All of these are r²SCAN+rVV10's, unless a key names another method. An atom's number is its place in the cell, and a bonded neighbour is any atom within about 1.3 times the sum of the covalent radii, which at a saddle can be a mere contact. Energies count from the surface before the step, with any arriving gas far away. An imaginary wavenumber is from DFT's curvature along a direction that the optimiser's model gave, so its size is a lower limit. Stiff vibrations are the harmonic ones above 1300 cm⁻¹, of the atoms around the reacting bonds alone. Bader's charges are left out where their basins were doubtful, and on a slab with covalent bonds between like atoms, where their signs can mislead. Löwdin's are on another scale, and are too positive by the electrons that their orbitals miss, as their mean shows. A slab's gap and edges are those of the whole thin slab at its k-points, surface states and underside included, so they aren't the material's own. Those points omit Γ, so they can overstate even the slab's gap, and serve only to compare states. Where a molecule has no bound empty level, its LUMO is a state of its box. The dipole is the whole cell's, and is positive where its positive end is on top.", "in_order": [{"state": "the surface before the step", "is": "a minimum", "bonded_neighbours_Å": {"Ge11": "Ge27 2.43, Ge23 2.43, Ge12 2.52", "Ge12": "Ge24 2.51, Ge28 2.51, Ge11 2.52"}, "loewdin_charges_e": {"Ge11": 0.21, "Ge12": -0.09, "mean of all atoms": 0.03}, "gap_eV": {"r²SCAN+rVV10": 0.79, "HSE06-D3(BJ)": 1.15}, "band_edges_from_the_vacuum_eV": {"r²SCAN+rVV10": {"highest_filled": -5.12, "lowest_empty": -4.32}, "HSE06-D3(BJ)": {"highest_filled": -5.21, "lowest_empty": -4.06}}, "dipole_e_Å": -0.1}, {"state": "the arriving gas", "is": "a molecule of Si₂H₆", "lengths_Å": {"Si145–Si146": 2.34}, "stiff_vibrations_per_cm": [2209, 2214, 2215, 2216, 2224, 2225], "bonded_neighbours_Å": {"Si145": "H150 1.48, H151 1.48, H152 1.48, Si146 2.34", "Si146": "H149 1.48, H148 1.48, H147 1.48, Si145 2.34"}, "loewdin_charges_e": {"Si145": 0.4, "Si146": 0.4, "mean of all atoms": 0.05}, "homo_lumo_gap_eV": {"r²SCAN+rVV10": 7.19, "HSE06-D3(BJ)": 7.45}}, {"state": "the adsorbed complex", "is": "a minimum off the path, the lowest that was found with the gas whole, which may lie at another site", "energy_eV": -0.53, "lengths_Å": {"Si145–Si146": 2.34, "H148–Ge14": 1.91, "Si146–Ge14": 3.04}, "stiff_vibrations_per_cm": [1677, 2199, 2221, 2226, 2231, 2251], "bonded_neighbours_Å": {"Ge14": "H148 1.91, Ge26 2.46, Ge30 2.46, Ge13 2.57", "Si145": "H151 1.48, H150 1.48, H152 1.49, Si146 2.34", "Si146": "H147 1.48, H149 1.48, H148 1.58, Si145 2.34", "H148": "Si146 1.58, Ge14 1.91"}, "loewdin_charges_e": {"Ge14": 0.19, "Si145": 0.41, "Si146": 0.43, "H148": -0.07, "mean of all atoms": 0.03}, "gap_eV": {"r²SCAN+rVV10": 0.79, "HSE06-D3(BJ)": 1.15}, "dipole_e_Å": 0.13, "other_bonds_since_the_reactants": "Ge14–H148 formed"}, {"state": "the path's start", "is": "a minimum", "energy_eV": -0.47, "lengths_Å": {"Si145–Ge11": 3.17, "Si146–Ge12": 3.73, "Si145–Si146": 2.35}}, {"state": "the saddle", "is": "a saddle", "energy_eV": 0.41, "lengths_Å": {"Si145–Ge11": 2.56, "Si146–Ge12": 2.54, "Si145–Si146": 2.59}, "angles_deg": {"Si146–Si145–Ge11": 97, "Si145–Si146–Ge12": 81}, "imaginary_wavenumber_per_cm": 224, "stiff_vibrations_per_cm": [1351, 2030, 2087, 2177, 2178, 2207], "bonded_neighbours_Å": {"Ge11": "H150 1.80, Ge23 2.44, Ge27 2.44, Ge12 2.55, Si145 2.56", "Ge12": "Ge28 2.48, Ge24 2.49, Ge11 2.55, Si146 2.54", "Si145": "H152 1.49, H151 1.49, H150 1.67, Ge11 2.56, Si146 2.59", "Si146": "H148 1.49, H149 1.50, H147 1.51, Ge12 2.54, Si145 2.59"}, "loewdin_charges_e": {"Ge11": 0.1, "Ge12": 0.02, "Si145": 0.3, "Si146": 0.37, "mean of all atoms": 0.03}, "gap_eV": {"r²SCAN+rVV10": 0.77, "HSE06-D3(BJ)": 1.13}, "dipole_e_Å": -0.13, "other_bonds_since_the_reactants": "Ge11–H150 formed"}, {"state": "the path's end", "is": "a minimum", "energy_eV": -1.96, "lengths_Å": {"Si145–Ge11": 2.38, "Si146–Ge12": 2.37, "Si145–Si146": 4.31}, "stiff_vibrations_per_cm": [2189, 2199, 2207, 2213, 2213, 2217], "bonded_neighbours_Å": {"Ge11": "Si145 2.38, Ge23 2.45, Ge27 2.45, Ge12 2.50", "Ge12": "Si146 2.37, Ge28 2.44, Ge24 2.45, Ge11 2.50", "Si145": "H151 1.48, H152 1.49, H150 1.49, Ge11 2.38", "Si146": "H147 1.49, H148 1.49, H149 1.49, Ge12 2.37"}, "loewdin_charges_e": {"Ge11": -0.03, "Ge12": -0.01, "Si145": 0.42, "Si146": 0.43, "mean of all atoms": 0.03}, "gap_eV": {"r²SCAN+rVV10": 0.81, "HSE06-D3(BJ)": 1.17}, "dipole_e_Å": -0.04}]}, "structures": {"about": "Positions in Å of the reacting groups and the atoms that hold them, with the vacuum along +z. The slab is periodic in its plane, so two bonded atoms may be printed a cell apart. The minima and saddles are r²SCAN+rVV10's.", "the path's start": "Ge11 8.81 7.87 15.10; Ge12 11.25 7.90 15.84; Ge23 7.98 5.77 14.17; Ge24 11.74 6.06 14.21; Ge27 7.96 9.99 14.22; Ge28 11.73 9.73 14.20; Si145 8.48 7.75 18.25; Si146 10.00 6.07 18.84; H147 9.27 4.98 19.54; H148 10.71 5.50 17.67; H149 10.99 6.67 19.77; H150 7.93 7.54 16.83; H151 7.25 7.73 19.09; H152 9.06 9.11 18.26", "the saddle": "Ge11 8.46 7.87 15.24; Ge12 10.98 7.90 15.59; Ge23 7.94 5.74 14.18; Ge24 11.75 6.00 14.18; Ge27 7.94 10.01 14.19; Ge28 11.76 9.80 14.20; Si145 8.50 7.81 17.80; Si146 11.03 7.35 18.07; H147 10.57 7.66 19.48; H148 11.04 5.86 17.95; H149 12.46 7.81 18.20; H150 7.32 7.93 16.63; H151 7.73 6.75 18.51; H152 8.17 9.14 18.37", "the path's end": "Ge11 8.52 7.88 15.43; Ge12 11.02 7.88 15.45; Ge23 7.99 5.82 14.21; Ge24 11.73 5.94 14.14; Ge27 7.99 9.94 14.21; Ge28 11.72 9.82 14.14; Si145 7.81 7.87 17.69; Si146 12.12 7.86 17.56; H147 11.73 9.05 18.36; H148 11.76 6.63 18.30; H149 13.59 7.89 17.33; H150 6.32 7.80 17.75; H151 8.37 6.68 18.39; H152 8.27 9.10 18.38"}, "run_times": ["relaxations with the learned potential PET-MAD and D3(BJ) (144 atoms): 49 s on 8 vCPUs (AMD EPYC).", "r²SCAN+rVV10 relaxation in our DFT code, with the learned potential PET-MAD choosing the steps, 10 runs (144 to 154 atoms): 142 to 1,613 s each on 16 vCPUs (AMD EPYC, Intel Xeon, Intel Xeon 6975P-C).", "r²SCAN+rVV10 single point in our DFT code, with a search for lower electronic states, 12 runs (144 to 152 atoms): 341 to 2,257 s each on 16 vCPUs (AMD EPYC, Intel Xeon).", "search for the step's paths with the learned potential PET-MAD and D3(BJ) (152 atoms): 5,559 s on 16 vCPUs (Intel Xeon).", "r²SCAN+rVV10 relaxation of a molecule in our DFT code, with the learned potential PET-MAD choosing the steps (8 atoms): 16 s on 8 vCPUs (AMD EPYC).", "r²SCAN+rVV10 single point of a molecule in our DFT code, with a search for lower electronic states (8 atoms): 25 s on 8 vCPUs (AMD EPYC).", "r²SCAN+rVV10 search for saddles and their ends in our DFT code, with the learned potential PET-MAD choosing the steps (152 atoms): 4,976 s on 16 vCPUs (Intel Xeon).", "rev-vdW-DF2 single point of a molecule in our DFT code, with a search for lower electronic states (8 atoms): 11 s on 8 vCPUs (AMD EPYC).", "RPBE single point of a molecule in our DFT code, with a search for lower electronic states (8 atoms): 6 s on 8 vCPUs (AMD EPYC).", "HSE06-D3(BJ) single point of a molecule in our DFT code, with a search for lower electronic states (8 atoms): 13 s on 8 vCPUs (AMD EPYC).", "rev-vdW-DF2 single point in our DFT code, with a search for lower electronic states (144 atoms): 296 s on 16 vCPUs (AMD EPYC).", "RPBE single point in our DFT code, with a search for lower electronic states (144 atoms): 194 s on 16 vCPUs (AMD EPYC).", "HSE06-D3(BJ) single point in our DFT code, with a search for lower electronic states (144 atoms): 33 s on one H200.", "rev-vdW-DF2 single points on 3 structures in our DFT code, with a search for lower electronic states (152 atoms): 657 s on 16 vCPUs (Intel Xeon).", "RPBE single points on 3 structures in our DFT code, with a search for lower electronic states (152 atoms): 591 s on 16 vCPUs (AMD EPYC).", "HSE06-D3(BJ) single points on 3 structures in our DFT code, with a search for lower electronic states (152 atoms): 107 s on one H200.", "r²SCAN+rVV10 force constants by finite differences in our DFT code, 4 runs (144 to 152 atoms): 1,958 to 4,392 s each on 16 vCPUs (AMD EPYC, Intel Xeon).", "r²SCAN+rVV10 force constants by finite differences in our DFT code (8 atoms): 80 s on 8 vCPUs (AMD EPYC).", "search for the lowest product with the learned potential PET-MAD and D3(BJ) (152 atoms): 494 s on 16 vCPUs (AMD EPYC)."]}